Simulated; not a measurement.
{"formula": "KPuMo2O8", "space_group": "P-3m1", "property": "magnetic ground state among collinear orders", "method": {"name": "r²SCAN+U (U = 1 eV on Pu and 2.7 eV on Mo)", "program": "dft", "known_error": "Our tests don't give its error for the magnetic order of a compound of Np or Pu, and it can choose the wrong order, or give one to a crystal that really has none."}, "notes": ["The moments are spins alone, and a site's is that within a sphere whose radius is about 0.4 of its atom's shortest bond.", "The values with spin–orbit coupling rest on a further run, with no atom moved and the spins started along c. All the others leave it out. A small change in an actinide's spin doesn't show that the coupling matters little.", "The moments on plutonium are the spins alone, without the orbital moment, which opposes the spin and is usually as large or larger. The real moments on plutonium, and their order, may be quite different, or they may vanish. With five 5f electrons plutonium's real moment is about 1 μB at most, and with six it is zero, so a larger spin here doesn't mean a larger real moment.", "With spin–orbit coupling a gap in r²SCAN+U is usually too narrow, so it needn't be nearer the real one than the gap without."], "caution": "Some of these results are doubtful; see the notes after them.", "values": {"magnetic_order": "ferromagnetic", "kind_of_order_is_decided_in_this_method": false, "net_moment_μB_per_formula_unit": 5.0, "magnetisation_T": 0.25, "site_moments_μB": {"Pu": 4.37}, "with_spin_orbit": {"sizes_of_spin_moments_μB": {"Pu": 4.22}, "net_spin_moment_μB_per_formula_unit": 4.86}, "without_it_on_the_same_k_points": {"sizes_of_spin_moments_μB": {"Pu": 4.37}, "net_spin_moment_μB_per_formula_unit": 5.0}, "list_of_orders": [{"order": "spins opposed in none of the Pu–Pu pairs at 5.96 Å and all at 7.56 Å", "energy_meV_per_magnetic_atom": -0.9}, {"order": "parallel spins", "energy_meV_per_magnetic_atom": 0}, {"order": "spins opposed in 2/3 of the Pu–Pu pairs at 5.96 Å and none at 7.56 Å", "energy_meV_per_magnetic_atom": 0.3}, {"order": "spins opposed in 2/3 of the Pu–Pu pairs at 5.96 Å and all at 7.56 Å", "energy_meV_per_magnetic_atom": 0.6}]}, "structure": {"cell": {"a": 5.964, "c": 7.564}, "sites": [["K", "1a", 0, 0, 0], ["Pu", "1b", 0, 0, 0.5], ["Mo", "2d", "1/3", "2/3", 0.2189], ["O", "2d", "1/3", "2/3", 0.9913], ["O", "6i", 0.1702, 0.8298, 0.2969]], "relaxed_in": "r²SCAN+U (U = 1 eV on Pu and 2.7 eV on Mo)", "starting_structure": "a calculated one from the Open Quantum Materials Database"}, "ground_state": {"method": "r²SCAN+U", "program": "dft", "energy_above_hull_meV_per_atom": 46}, "notes_on_the_results": {"notes": ["By their coarse meshes of k-points, the list's energies can be several meV off.", "The magnetic order is undecided, since the lowest states are too close to rank with confidence. One of them has opposed spins and no net moment, and the values are for another.", "This is the lowest state found from four collinear starts. The list's distances and energies, per Pu, are from rougher runs with fewer k-points, on the structure relaxed from parallel spins. With the full k-points, and relaxed only where that promised a gain, the best other state lies within 0.1 meV per Pu of it. In the rougher runs, an opposed order at +0.6 meV per Pu has a gap in r²SCAN+U that is 0.07 eV wider than parallel spins'.", "The electrons with a U may settle in several states, and this is the lowest that a search found in this cell."]}}